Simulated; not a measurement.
{"formula": "Y4RuPt3", "space_group": "P4/mmm", "property": "plasma frequency and Fermi velocity", "method": {"name": "r²SCAN", "program": "The DFT code and BoltzTraP2 26.3.1", "known_error": "In our tests on 28 metals, its plasma frequencies missed the measured ones by 13% in the median and were mostly too high, most of all in the magnets Fe and FeSn, at 1.7 and 2.6 times the measured."}, "notes": ["BoltzTraP2 interpolated the bands from 330 irreducible k-points. The sums over the Fermi surface are at 300 K, without spin–orbit coupling. The plasma frequency is Drude's, unscreened. All electrons are taken to have one mean free path λ, which isn't calculated. Correlations that make electrons heavier are left out."], "values": {"plasma_frequency_eV": 5.43, "rms_fermi_velocity_1e5_m_per_s": 7.64, "resistivity_times_mean_free_path_1e-16_ohm_m2": 13.3, "lowest_plasma_frequency_eV": 5.08, "highest_plasma_frequency_eV": 6.08, "resistivity_times_mean_free_path_along_best_axis_1e-16_ohm_m2": 10.8, "resistivity_times_mean_free_path_along_worst_axis_1e-16_ohm_m2": 15.0}, "structure": {"cell": {"a": 3.45, "c": 13.898}, "sites": [["Y", "2g", 0, 0, 0.1197], ["Y", "2g", 0, 0, 0.373], ["Ru", "1c", 0.5, 0.5, 0], ["Pt", "1d", 0.5, 0.5, 0.5], ["Pt", "2h", 0.5, 0.5, 0.2478]], "relaxed_in": "r²SCAN", "starting_structure": "a calculated one from the Alexandria database"}, "ground_state": {"method": "r²SCAN", "program": "dft", "energy_above_hull_meV_per_atom": 40, "magnetic_order": "none"}, "notes_on_the_results": {"notes": ["The plasma frequency is 5.08 eV in the ab plane and 6.08 along c, with a root mean square of 5.43. On their own k-mesh, these sums have 0.40 states per eV and atom at the Fermi level.", "The resistivity times λ is 15.0 × 10⁻¹⁶ Ω m² in the ab plane and 10.8 along c, with a harmonic mean of 13.3."]}, "run_times": {"this_property": ["r²SCAN single point with band energies, 2 runs (8 atoms, 256 k-points): 15 s (bands at 63 k-points) and 17 s (bands at 132 k-points) on 4 vCPUs (AMD EPYC).", "r²SCAN single point with band energies, 3 runs (8 atoms, 256 k-points): from 9 s (bands at 330 k-points) to 12 s (bands at 320 k-points) on 16 vCPUs (AMD EPYC), summing to 31 s.", "BoltzTraP2, band interpolation and Boltzmann transport, 3 runs (8 atoms, 6 bands): from 13 s (63 irreducible k-points) to 15 s (132 irreducible k-points) on 4 vCPUs (AMD EPYC), summing to 42 s.", "Together these used 13 vCPU-minutes."]}}